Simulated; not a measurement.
{"formula": "SrScCu10", "space_group": "Pmmm", "property": "Bader charges", "method": {"name": "r²SCAN, with Bader's analysis of the density", "program": "our DFT code", "known_error": "In our tests on over 100 crystals, our DFT code's and VASP's mean charges of an element differed by 0.01 e in the median, and by about 0.3 e at most, in perchlorates, where our DFT code's match a calculation with all the electrons."}, "notes": ["Sites are numbered by element in the order of the structure's list, and are given only where an element's atoms differ by 0.05 e or more.", "A Bader charge is not an oxidation state: in a salt it's usually smaller, and in an alloy it also counts how the atoms share the space.", "Our own script averages the atoms' charges, and gives any maximum of the density on a bond between two like atoms of a non-metal or metalloid to those atoms.", "Electrons between the atoms, as in an electride, count as an atom's unless the density has a maximum there."], "values": {"mean_charges_e": {"Sr": 1.33, "Sc": 1.66, "Cu": -0.3}, "charges_of_unlike_sites_e": {"Cu1": -0.26, "Cu2": -0.29, "Cu3": -0.32, "Cu4": -0.34, "Cu5": -0.28}, "mean_basin_volumes_Å3": {"Sr": 17.3, "Sc": 11.8, "Cu": 14.7}}, "structure": {"cell": {"a": 4.021, "b": 5.011, "c": 8.723}, "sites": [["Sr", "1a", 0, 0, 0], ["Sc", "1g", 0, 0.5, 0.5], ["Cu", "1d", 0.5, 0, 0.5], ["Cu", "1f", 0.5, 0.5, 0], ["Cu", "2q", 0, 0, 0.3449], ["Cu", "2r", 0, 0.5, 0.1843], ["Cu", "4v", 0.5, 0.2574, 0.2633]], "relaxed_in": "r²SCAN", "starting_structure": "a calculated one from the Alexandria database"}, "ground_state": {"method": "r²SCAN", "program": "our DFT code", "energy_above_hull_meV_per_atom": 24, "magnetic_order": "none"}, "run_times": {"this_property": ["Our DFT code, r²SCAN single point with Bader charges (12 atoms, 504 k-points): 64 s on 4 vCPUs (AMD EPYC)."]}}